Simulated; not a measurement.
{"formula": "Ba2Bi2CuZnF14", "space_group": "C2/c", "property": "orbital make-up of the electronic states", "method": {"name": "r²SCAN+U (U = 3 eV on Cu), with Löwdin's projections of the states", "program": "our DFT code", "known_error": "In our tests on eleven compounds of Cr to Ni, VASP's U, which acts on other orbitals than our DFT code's, gave the d states 1 to 9 points more of the valence edge, in one made the lowest empty state another band's, and moved the d states' centre up by up to 0.4 eV and the anion's p down by up to 0.6 in the five where those were compared, while another choice of orbitals often changes a share by 10 to 60% of itself."}, "notes": ["Our DFT code projects the states on free atoms' orbitals, made orthogonal by Löwdin's method, and our own script averages over energy, so counts and shares are approximate.", "A shell's centre is the mean energy of the middle 80% of its filled states, over all its element's atoms, and its marks are the means around their 10% and 90% points. Its count includes its share of the bonds, so a formally empty shell has one too.", "What a shell has below the lowest energy that is counted, as in the 2s bands of N, O and F, is left out, so its count can be short.", "In our tests against measurement (in arXiv:1505.05245 and arXiv:2007.11150), r²SCAN put the d states of Zn and Cd 1.6 to 3.2 eV too high.", "Energies are from the valence-band top, and states are counted down to −12 eV, or −17 for Ba 5p, Bi 6s and Zn 3d. A shell may have gaps between its marks, so its centre is a mean and needn't be a level. Weight in a distant band can pull a mark far out, and the centre too.", "The U lowers the filled states of the shell that it acts on and raises the empty ones, so these figures depend on its size.", "The shares of the highest filled and the lowest empty state are means over any states that are degenerate with them. Those within 0.3 eV can differ, since a flatter band nearby can outweigh that state.", "The rest of the states lies in shells that aren't named, such as most elements' outer s, or in no orbital, as between the atoms. Most metals' empty p shells aren't projected on, so their neighbours' counts and shares take in part of that weight.", "The empty d shell of Ba is projected on for the shares, and not for the counts.", "The d shell of Ba is wide enough to take in part of the neighbours' states, so its weight in the filled states can be too high.", "These states are calculated without spin–orbit coupling, which would split Ba 5p and Bi 6p.", "The remaining notes are on the crystal's structure and ground state.", "In our tests on five chlorides and bromides, the gap in r²SCAN with a U was up to 1.5 eV too narrow. We have tested no fluoride, whose gap may be several eV too narrow.", "r²SCAN+U can choose the wrong magnetic order, or give one to a crystal that really has none.", "Where Cu is beyond divalent, the gap and the moments can be false: r²SCAN with a U gave both to LaCuO₃, whose films are paramagnetic metals (Wang et al., arXiv:2504.07369, 2025)."], "caution": "The crystal's structure or ground state is in some doubt; see the notes after the results.", "structure": {"cell": {"a": 14.366, "b": 5.13, "c": 16.524, "beta": 88.41}, "sites": [["Ba", "8f", 0.1832, 0.4205, 0.1324], ["Bi", "8f", 0.1058, 0.4578, 0.3801], ["Cu", "4a", 0, 0, 0], ["Zn", "4e", 0, 0.9469, 0.25], ["F", "8f", 0.0202, 0.3309, 0.6725], ["F", "8f", 0.0319, 0.146, 0.1021], ["F", "8f", 0.0729, 0.3147, 0.5168], ["F", "8f", 0.1036, 0.177, 0.2636], ["F", "8f", 0.1381, 0.1691, 0.9399], ["F", "8f", 0.1776, 0.3294, 0.7801], ["F", "8f", 0.2447, 0.1045, 0.5969]], "relaxed_in": "r²SCAN+U (U = 3 eV on Cu)", "starting_structure": "a calculated one from the Materials Project"}, "values": {"filled_shells": {"Ba 5p": {"electrons_per_atom": 6.0, "centre_eV": -9.64, "lower_mark_eV": -9.7, "upper_mark_eV": -8.6}, "Bi 6s": {"electrons_per_atom": 1.9, "centre_eV": -6.92, "lower_mark_eV": -8.7, "upper_mark_eV": -0.1}, "Bi 6p": {"electrons_per_atom": 1.0, "centre_eV": -3.8, "lower_mark_eV": -4.9, "upper_mark_eV": -2.4}, "Cu 3d": {"electrons_per_atom": 9.1, "centre_eV": -2.68, "lower_mark_eV": -5.0, "upper_mark_eV": -0.7}, "Zn 3d": {"electrons_per_atom": 9.9, "centre_eV": -3.56, "lower_mark_eV": -4.9, "upper_mark_eV": -1.5}, "F 2p": {"electrons_per_atom": 5.7, "centre_eV": -2.56, "lower_mark_eV": -4.5, "upper_mark_eV": -1.2}}, "shares_within_0.3_eV_of_the_valence_band_top_percent": {"F 2p": 70, "Bi 6s": 21, "Cu 3d": 3, "Zn 3d": 1, "Bi 6p": 1, "the rest": 2}, "shares_within_0.3_eV_of_the_conduction_band_bottom_percent": {"Cu 3d": 77, "F 2p": 18, "Ba 5d": 1, "Bi 6p": 1, "the rest": 3}, "shares_of_the_highest_filled_state_percent": {"F 2p": 67, "Bi 6s": 21, "Cu 3d": 9, "Bi 6p": 1, "the rest": 1}, "shares_of_the_lowest_empty_state_percent": {"Cu 3d": 77, "F 2p": 18, "Ba 5d": 1, "Bi 6p": 1, "the rest": 3}, "other_spins_edge_below_the_valence_band_top_eV": 0.05, "other_spins_edge_above_the_conduction_band_bottom_eV": 2.16, "top_and_bottom_have_opposite_spins": false}, "ground_state": {"method": "r²SCAN+U", "program": "our DFT code", "energy_above_hull_meV_per_atom": 51, "magnetic_order": "ferromagnetic", "kind_of_order_is_decided_in_this_method": false}, "notes_on_the_results": {"notes": ["The highest energy at which Ba 5p holds most of the states is −9.51 eV, and the next band begins 0.70 eV above that.", "The remaining notes are on the crystal's structure and ground state.", "The magnetic order is undecided, since the lowest states are too close to rank with confidence.", "The electrons with a U may settle in several states, and this is the lowest that a search found in this cell."]}, "run_times": {"this_property": ["Our DFT code, r²SCAN+U single point with density of states, 2 runs (40 atoms, 75 k-points, 576-point k-mesh for the density of states, spin-polarised): 7.3 to 7.5 min each on 16 vCPUs (AMD EPYC).", "Of these, the runs added for the analysis of the shells (methods run: r²SCAN+U) used 2.0 vCPU-hours.", "Of these, the runs added for the analysis of the band edges (methods run: r²SCAN+U) used 2.0 vCPU-hours.", "A calculation may also rest on runs that weren't added for it."]}}